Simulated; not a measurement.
{"material": "amorphous Ba₀.₇La₀.₃O₁.₁₅ on GaN", "family": "amorphous insulators on GaN and silicon carbide", "design": {"channel": "GaN", "host": "Ba", "guest": "La", "share": 0.3, "nitrogen": 0}, "what": "one cell of amorphous Ba₀.₇La₀.₃O₁.₁₅", "formula": "Ba28La12O46", "method": "Quenched from the melt with the learned potential PET-MAD, which also gave the vibrations, and relaxed with its cell in r²SCAN (our DFT code). The gap with vibrations is from one snapshot, so its difference from the gap at rest is noisy. A gap is at Γ. It passes over one filled level for every 20 anions, and up to as many empty ones that are spread over fewer than ten atoms. The optical permittivity is from r²SCAN in VASP.", "check_against_measurements": {"summary": "Barriers for holes were compared with 18 photoemission values from three groups, mostly of simple oxides on GaN. A change of insulator within one group's values was 0.63 eV off, against 1.03 eV for predicting no change, but among the metal oxides alone it was hardly better than predicting no change. Barriers for electrons failed the same check (1.6 eV off, no better than no change), and oxynitrides, the interface's own dipole and the other properties are unchecked.", "properties": {"barrier for holes": {"bar": "missed, with an error in a change of 0.63 eV, where 0.5 was allowed and predicting no change gives 1.03", "least_change_taken_as_resolved": "0.65 eV"}}, "failed": {"barrier for electrons": "an error in a change of 1.63 eV, against a bar of 0.50 and 1.60 for predicting no change"}}, "known_limit": "Against 12 measured cases on GaN and SiC, ten of this method's conduction edges were within about 0.8 eV, as often high as low. MgO's was about 3 eV too low, and that of an oxide of Al and Ti 1.5 eV too high. So a change in the barrier for electrons between insulators was no better than predicting none.", "caveats": ["By our own rule, a cell is partly crystallised if its cations' strongest Bragg peak is over half a perfect crystal's. Glassy ones have 0.15 to 0.4 of it, and some lie between.", "The hybrid's gaps of these glasses can miss those of real films by about 2 eV either way. Silica's is 9.9 eV against a measured 8.9 (Afanas'ev and Stesmans, 2000), and MgO's barriers on GaN are 2.3 eV for holes and 0.1 for electrons, against a measured 1.2 and 2.8 (Supardan and colleagues, 2019)."], "quench_ps": 13.8, "partly_crystallised": false, "density_g_cm3": 5.158, "optical_permittivity_zz": 3.585, "gap_ev": {"r2scan": 2.329, "hse06": 3.184, "dielectric_dependent_pbe0": 4.127, "dielectric_dependent_pbe0_with_vibrations": 3.715}, "cations": {"Ba": {"anions_around": 4.893, "median_bond_angstrom": 2.64}, "La": {"anions_around": 5.333, "median_bond_angstrom": 2.41}}, "largest_force_left_ev_angstrom": 0.323, "structure_from_learned_potential": {"lattice_angstrom": [[12.808, 0.0, 0.0], [0.0, 12.808, 0.0], [0.0, 0.0, 12.808]], "sites_fractional": [["O", 0.1096, 0.5432, 0.046], ["La", 0.6157, 0.9283, 0.9348], ["O", 0.9014, 0.6, 0.9143], ["Ba", 0.1244, 0.7332, 0.9977], ["O", 0.6992, 0.0545, 0.4672], ["O", 0.9836, 0.4542, 0.2443], ["Ba", 0.0686, 0.2856, 0.1595], ["Ba", 0.8309, 0.9732, 0.7455], ["La", 0.3668, 0.001, 0.493], ["Ba", 0.5158, 0.4147, 0.8161], ["La", 0.1281, 0.8934, 0.7356], ["Ba", 0.0001, 0.2086, 0.7532], ["O", 0.1204, 0.266, 0.9716], ["La", 0.6448, 0.8786, 0.4955], ["O", 0.8576, 0.3585, 0.7956], ["O", 0.859, 0.1668, 0.6299], ["Ba", 0.2652, 0.259, 0.7355], ["O", 0.7277, 0.8312, 0.8376], ["O", 0.7411, 0.1596, 0.2245], ["Ba", 0.5994, 0.6102, 0.4243], ["O", 0.6297, 0.353, 0.9788], ["O", 0.8064, 0.8531, 0.5882], ["La", 0.3642, 0.8801, 0.0187], ["O", 0.4648, 0.8605, 0.865], ["Ba", 0.4549, 0.7664, 0.6988], ["Ba", 0.2301, 0.7267, 0.5078], ["O", 0.6, 0.7091, 0.5795], ["O", 0.7325, 0.5867, 0.1149], ["La", 0.8542, 0.0633, 0.1204], ["O", 0.93, 0.8821, 0.3683], ["Ba", 0.0368, 0.547, 0.6423], ["Ba", 0.8815, 0.0651, 0.4555], ["O", 0.0277, 0.0626, 0.1647], ["Ba", 0.1475, 0.5583, 0.2722], ["O", 0.7969, 0.6575, 0.3964], ["O", 0.4713, 0.0285, 0.0417], ["Ba", 0.4707, 0.2268, 0.0513], ["La", 0.9295, 0.5567, 0.1067], ["O", 0.1564, 0.0788, 0.7521], ["O", 0.3687, 0.606, 0.3858], ["O", 0.9789, 0.7367, 0.139], ["La", 0.7817, 0.3424, 0.622], ["Ba", 0.5736, 0.9644, 0.2122], ["O", 0.0613, 0.7598, 0.6263], ["O", 0.6175, 0.5827, 0.8682], ["O", 0.7434, 0.9235, 0.0908], ["O", 0.291, 0.8715, 0.6438], ["Ba", 0.3663, 0.0163, 0.7785], ["O", 0.2364, 0.3851, 0.2044], ["Ba", 0.876, 0.4824, 0.4052], ["Ba", 0.7411, 0.2156, 0.8848], ["O", 0.0523, 0.6064, 0.4465], ["O", 0.3857, 0.1348, 0.6187], ["O", 0.5063, 0.9323, 0.5946], ["O", 0.8693, 0.3957, 0.0342], ["O", 0.245, 0.7997, 0.1337], ["Ba", 0.8692, 0.796, 0.9648], ["Ba", 0.7118, 0.3698, 0.1613], ["O", 0.6368, 0.309, 0.7135], ["Ba", 0.0347, 0.4221, 0.8946], ["Ba", 0.7431, 0.6788, 0.708], ["Ba", 0.7866, 0.7686, 0.2369], ["O", 0.3768, 0.3066, 0.8936], ["Ba", 0.0938, 0.0616, 0.9632], ["Ba", 0.404, 0.4312, 0.2845], ["O", 0.596, 0.7981, 0.3387], ["Ba", 0.3931, 0.7573, 0.2711], ["O", 0.7183, 0.3328, 0.4417], ["O", 0.2657, 0.8733, 0.3891], ["O", 0.537, 0.2923, 0.2352], ["Ba", 0.0989, 0.8941, 0.2542], ["O", 0.4889, 0.0547, 0.375], ["La", 0.9288, 0.7542, 0.4899], ["O", 0.2289, 0.8972, 0.898], ["O", 0.643, 0.058, 0.815], ["La", 0.6224, 0.195, 0.3607], ["O", 0.515, 0.7954, 0.0904], ["Ba", 0.5883, 0.125, 0.6366], ["Ba", 0.2788, 0.4384, 0.0217], ["O", 0.1095, 0.3739, 0.71], ["O", 0.8902, 0.1012, 0.9513], ["La", 0.7708, 0.4784, 0.9047], ["O", 0.8484, 0.5178, 0.6089], ["O", 0.4402, 0.5327, 0.1118], ["La", 0.5688, 0.629, 0.0421], ["O", 0.9933, 0.895, 0.8549]]}, "structure_after_r2scan": {"lattice_angstrom": [[13.832, -0.55, -0.013], [-0.55, 11.045, -0.225], [-0.013, -0.225, 13.197]], "sites_fractional": [["O", 0.0961, 0.5014, 0.0488], ["La", 0.616, 0.8782, 0.9114], ["O", 0.9141, 0.5611, 0.9069], ["Ba", 0.1215, 0.7148, 0.9818], ["O", 0.6933, 0.0846, 0.4991], ["O", 0.9389, 0.3694, 0.2108], ["Ba", 0.095, 0.2643, 0.1938], ["Ba", 0.9024, 0.9575, 0.7287], ["La", 0.3627, 0.0303, 0.5299], ["Ba", 0.5271, 0.3972, 0.8247], ["La", 0.1526, 0.9065, 0.7456], ["Ba", 0.0418, 0.2369, 0.6204], ["O", 0.1422, 0.2353, 0.0076], ["La", 0.6394, 0.8753, 0.5005], ["O", 0.8863, 0.207, 0.7188], ["O", 0.9145, 0.2746, 0.4925], ["Ba", 0.2544, 0.276, 0.7681], ["O", 0.7595, 0.8548, 0.8223], ["O", 0.7223, 0.1568, 0.2533], ["Ba", 0.6373, 0.5438, 0.4343], ["O", 0.6121, 0.3784, 0.0022], ["O", 0.7924, 0.8315, 0.5795], ["La", 0.3709, 0.8446, 0.0153], ["O", 0.4567, 0.8296, 0.8558], ["Ba", 0.4341, 0.7549, 0.6764], ["Ba", 0.1979, 0.7407, 0.4963], ["O", 0.5838, 0.6896, 0.5827], ["O", 0.7588, 0.592, 0.083], ["La", 0.8538, 0.1275, 0.1022], ["O", 0.9114, 0.8786, 0.3719], ["Ba", 0.0013, 0.5978, 0.7378], ["Ba", 0.8476, 0.0872, 0.3897], ["O", 0.986, 0.0564, 0.1751], ["Ba", 0.1679, 0.6053, 0.2366], ["O", 0.794, 0.5647, 0.3393], ["O", 0.4392, 0.018, 0.0826], ["Ba", 0.4709, 0.2544, 0.0798], ["La", 0.9399, 0.5214, 0.0891], ["O", 0.1213, 0.1035, 0.7543], ["O", 0.3121, 0.6695, 0.3549], ["O", 0.9895, 0.731, 0.1216], ["La", 0.7983, 0.3389, 0.6116], ["Ba", 0.5998, 0.9611, 0.1887], ["O", 0.0357, 0.802, 0.6213], ["O", 0.6197, 0.6058, 0.8851], ["O", 0.7342, 0.9672, 0.0533], ["O", 0.2886, 0.8819, 0.642], ["Ba", 0.4018, 0.0484, 0.8266], ["O", 0.2469, 0.4005, 0.218], ["Ba", 0.9386, 0.4621, 0.3869], ["Ba", 0.7603, 0.1581, 0.8651], ["O", 0.0497, 0.6676, 0.388], ["O", 0.3924, 0.1841, 0.6599], ["O", 0.4991, 0.9441, 0.5942], ["O", 0.8358, 0.3218, 0.0093], ["O", 0.2433, 0.7868, 0.1312], ["Ba", 0.8686, 0.8144, 0.9747], ["Ba", 0.729, 0.3849, 0.1913], ["O", 0.7024, 0.353, 0.7679], ["Ba", 0.008, 0.3031, 0.8929], ["Ba", 0.7193, 0.6658, 0.7021], ["Ba", 0.7956, 0.7519, 0.2415], ["O", 0.3838, 0.2839, 0.9074], ["Ba", 0.0946, 0.0225, 0.9912], ["Ba", 0.3992, 0.485, 0.2925], ["O", 0.6416, 0.8092, 0.3332], ["Ba", 0.3603, 0.8761, 0.2852], ["O", 0.6505, 0.3431, 0.5219], ["O", 0.2415, 0.9371, 0.4101], ["O", 0.5684, 0.3759, 0.2939], ["Ba", 0.062, 0.882, 0.2686], ["O", 0.4704, 0.0639, 0.3889], ["La", 0.9185, 0.7432, 0.4976], ["O", 0.2443, 0.9008, 0.9005], ["O", 0.587, 0.0653, 0.8369], ["La", 0.6031, 0.2034, 0.3851], ["O", 0.5351, 0.7884, 0.0628], ["Ba", 0.5843, 0.1519, 0.6515], ["Ba", 0.2661, 0.4179, 0.0262], ["O", 0.1069, 0.41, 0.7376], ["O", 0.9216, 0.0758, 0.9476], ["La", 0.7566, 0.4714, 0.9188], ["O", 0.8627, 0.5443, 0.605], ["O", 0.4356, 0.4962, 0.1046], ["La", 0.5773, 0.5927, 0.0585], ["O", 0.0221, 0.8295, 0.8526]]}, "run_times": ["r²SCAN and HSE06 on the channel's crystal in our DFT code (4 atoms): 11 s on 16 vCPUs (Intel Xeon).", "melt, quench and vibrations of the glass with PET-MAD, 6 runs (86 atoms): 1,152 to 1,899 s each on 4 vCPUs (AMD EPYC).", "r²SCAN relaxation of the glass in our DFT code, 6 runs (86 atoms): 140 to 1,143 s each on 16 vCPUs (AMD EPYC, Intel Xeon).", "levels of the glass in our DFT code, once with HSE06 and twice with dielectric-dependent PBE0, 6 runs (86 atoms): 268 to 925 s each on 16 vCPUs (AMD EPYC, Intel Xeon).", "melt and quench of the insulator on the channel with PET-MAD, 10 runs (276 atoms): 622 to 3,044 s each on 16 vCPUs (AMD EPYC, Intel Xeon).", "r²SCAN relaxation of the stack in our DFT code, 10 runs (366 atoms): 561 to 1,652 s each on 16 vCPUs (AMD EPYC, Intel Xeon)."]}